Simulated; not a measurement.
{"formula": "YCoGe2", "space_group": "Cmcm", "property": "plasma frequency and Fermi velocity", "method": {"name": "r²SCAN", "program": "The DFT code and BoltzTraP2 26.3.1", "known_error": "In our tests on 28 metals, its plasma frequencies missed the measured ones by 13% in the median and were mostly too high, most of all in the magnets Fe and FeSn, at 1.7 and 2.6 times the measured."}, "notes": ["BoltzTraP2 interpolated the bands from 600 irreducible k-points. The sums over the Fermi surface are at 300 K, without spin–orbit coupling. The plasma frequency is Drude's, unscreened. All electrons are taken to have one mean free path λ, which isn't calculated. Correlations that make electrons heavier are left out.", "The remaining notes are on the crystal's structure and ground state.", "r²SCAN puts the magnetic metals Cr, Fe and Co too low in energy beside many of their compounds, so one that has been made can seem unstable, most of all where that element is among its competing phases."], "structure": {"cell": {"a": 4.137, "b": 16.464, "c": 4.114}, "sites": [["Y", "4c", 0, 0.1101, 0.25], ["Co", "4c", 0, 0.3188, 0.25], ["Ge", "4c", 0, 0.4548, 0.25], ["Ge", "4c", 0, 0.7497, 0.25]], "relaxed_in": "r²SCAN", "starting_structure": "a calculated one from the Materials Project"}, "values": {"plasma_frequency_eV": 4.62, "rms_fermi_velocity_1e5_m_per_s": 5.82, "resistivity_times_mean_free_path_1e-16_ohm_m2": 13.7, "lowest_plasma_frequency_eV": 2.71, "highest_plasma_frequency_eV": 5.65, "resistivity_times_mean_free_path_along_best_axis_1e-16_ohm_m2": 9.34, "resistivity_times_mean_free_path_along_worst_axis_1e-16_ohm_m2": 38.9}, "ground_state": {"method": "r²SCAN", "program": "dft", "energy_above_hull_meV_per_atom": 7, "magnetic_order": "none"}, "notes_on_the_results": {"notes": ["The plasma frequency is 5.65 eV along c, 4.97 along a and 2.71 along b, with a root mean square of 4.62.", "The resistivity times λ is 9.34 × 10⁻¹⁶ Ω m² along c, 11.7 along a and 38.9 along b, with a harmonic mean of 13.7."]}, "run_times": {"this_property": ["r²SCAN single point with band energies (8 atoms, 320 k-points, bands at 102 k-points): 11 s on 4 vCPUs (AMD EPYC).", "r²SCAN single point with band energies, 4 runs (8 atoms, 320 k-points): from 9 s (bands at 320 k-points) to 18 s (bands at 600 k-points) on 16 vCPUs (AMD EPYC), summing to 48 s.", "BoltzTraP2, band interpolation and Boltzmann transport, 3 runs (8 atoms): from 4 s (5 bands, 102 irreducible k-points) to 6 s (6 bands, 600 irreducible k-points) on 4 vCPUs (AMD EPYC), summing to 15 s.", "Together these used 15 vCPU-minutes."]}}